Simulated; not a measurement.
{"formula": "C8H24FeN2Se10Sn4", "space_group": "I-4", "property": "effective masses", "method": {"name": "r²SCAN+rVV10 without spin–orbit coupling or phonons, as the bare bands' conductivity masses, averaged over each edge's carriers at 300 K", "program": "The DFT code and BoltzTraP2 26.3.1", "known_error": "We have no test on magnets, whose masses depend strongly on the functional."}, "notes": ["A carrier's mass is the harmonic mean over directions.", "The distance to the next band is the least at one k-point, among the states within 0.1 eV of the edge.", "A density-of-states mass is that of one band with both spins which would hold as many carriers.", "The moments are held in their order, which a real crystal may have lost at 300 K. Another order, even of nearly the same energy, can halve or double a heavy mass.", "Coordinates of k are in the reciprocal axes of the conventional cell.", "The remaining notes are on the crystal's structure and ground state.", "Without a U, the gap in r²SCAN+rVV10 of a compound with moments on an open d shell can be several times too narrow.", "r²SCAN+rVV10 can choose the wrong magnetic order, or give one to a crystal that really has none."], "caution": "Some of these results are doubtful; see the notes after them.", "values": {"electron_mass_mₑ": 0.69, "electron_masses_by_direction_mₑ": {"in the ab plane": 0.93, "along c": 0.45}, "electron_density_of_states_mass_mₑ": 0.53, "effective_density_of_conduction_states_at_300_K_per_cm3": 9.7e+18, "conduction_bottom_at": "Γ", "distance_to_the_next_conduction_band_of_its_spin_eV": 0.24, "distance_to_the_conduction_bottom_of_the_other_spin_eV": 0.02, "hole_mass_mₑ": 2.7, "hole_masses_by_direction_mₑ": {"in the ab plane": 2.0, "along c": 12}, "hole_density_of_states_mass_mₑ": 2.9, "effective_density_of_valence_states_at_300_K_per_cm3": 1.2e+20, "valence_top_at": "zone-boundary point k = (0.5, 0.5, 0)", "distance_to_the_next_valence_band_of_its_spin_eV": 1.43, "distance_to_the_valence_top_of_the_other_spin_eV": 0.64}, "structure": {"cell": {"a": 9.816, "c": 15.344}, "sites": [["N", "2a", 0, 0, 0], ["N", "2c", 0, 0.5, 0.25], ["H", "8g", 0.0226, 0.15, 0.0963], ["H", "8g", 0.0556, 0.3624, 0.1519], ["H", "8g", 0.0528, 0.7066, 0.2354], ["H", "8g", 0.0649, 0.1384, 0.9029], ["H", "8g", 0.0943, 0.378, 0.3454], ["H", "8g", 0.1021, 0.8118, 0.0143], ["Fe", "2b", 0, 0, 0.5], ["Sn", "8g", 0.0793, 0.3097, 0.6563], ["C", "8g", 0.0325, 0.6194, 0.1934], ["C", "8g", 0.0593, 0.8906, 0.0562], ["Se", "4f", 0, 0.5, 0.5539], ["Se", "8g", 0.1153, 0.7811, 0.7489], ["Se", "8g", 0.118, 0.8165, 0.4266]], "relaxed_in": "r²SCAN+rVV10", "starting_structure": "a calculated one from the Materials Project"}, "ground_state": {"method": "r²SCAN+rVV10", "program": "dft", "energy_above_hull_meV_per_atom": 79, "magnetic_order": "ferromagnetic", "kind_of_order_is_decided_in_this_method": false}, "notes_on_the_results": {"notes": ["HSE06 puts the valence top at Γ, so the holes' masses may differ from these.", "The gap of these bands, 0.66 eV, is well under HSE06's, 2.03, but HSE06 can overstate the gaps of such compounds, so either may be the nearer.", "The remaining notes are on the crystal's structure and ground state.", "The magnetic order is undecided, since the lowest states are too close to rank with confidence. The spins lie 9.8 Å or more apart and hardly couple, so they would be paramagnetic at all but the lowest temperatures."]}, "run_times": {"this_property": ["r²SCAN+rVV10 single point with band energies, 6 runs (49 atoms, 4×4×4 k-mesh, spin-polarised): from 36 s (bands at 3 k-points) to 6.6 min (bands at 320 k-points) on 16 vCPUs (AMD EPYC), summing to 20 min.", "BoltzTraP2, band interpolation and Boltzmann transport (49 atoms, 5 bands, 305 irreducible k-points): 9 s on 4 vCPUs (AMD EPYC).", "Together these used 5.3 vCPU-hours."]}}